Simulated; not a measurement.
{"subject": "A step of wet etching: the Ge–Si bond of GeH(SiH₃)(OH)–SiH₃, attacked in water by OH⁻, with 3 further water molecules", "context": "The cluster is a free molecule that stands for one site of SiGe, with no lattice to hold it. The etchant is met in TMAH, KOH and ammonia baths. Clusters and etchants are crossed systematically, so this needn't be a workable etch, and one step's rate isn't a film's etch rate.", "cluster_smiles": "[OH][GeH:1]([SiH3])[SiH3:2]", "etchant_smiles": "[OH-:3]", "numbered_atoms": "1 is the centre, 2 leaves it, and 3 or an atom like it attacks. Protons on N, O, S and halogens are free to move, so the names are of the starting forms.", "total_charge": -1, "method": {"search": "A learned potential (OrbMol-v2), with a correction for the solvent that we fitted to DFT, searched at random for the complexes, intermediates and saddles, with protons passing directly or by way of the other molecules. It kept only paths on which the named etchant breaks the named bond, though a water may bind the centre too, and which leave the cluster's other bonds whole. So an attack by another of the molecules, on another bond or on a capping group may be faster. Most of that search ran on a quicker network that we taught to copy the potential, which then refined the lowest. All structures are closed shells, so no path by way of radicals, or of the solid's own electrons and holes, was searched.", "structures_and_vibrations": "B3LYP-D4 in PySCF, in a C-PCM continuum of water with SMD's radii (but at least 2 Å for metals), then converged the lowest candidates, followed each saddle downhill to both its ends by relaxations in short steps, and gave the vibrations, by differences of its forces. Its basis is def2-SVP on H to F, and def2-TZVP on heavier atoms without the main groups' f functions, with diffuse functions on N, chalcogens and halogens. Every structure, vibration and energy here is from DFT or beyond. ", "energies": "Final energies are single points by PySCF, in the def2-TZVPD basis with density fitting, in SMD's continuum of water at 25 °C, with SMD18's radii for Br and I and at least 2 Å for each metal. Elements past Kr have def2's scalar-relativistic core potentials, and there is no other relativity, no spin–orbit coupling and no counterpoise correction. The second continuum is C-PCM, with 1.2 times the van der Waals radii (1.32 Å for H, and at least 2.4 Å for metals) and no surface tensions. The values in a vacuum are on the same structures. There most ions with two or more negative charges don't bind their last electrons, which only the basis holds in. CCSD(T) is a composite estimate of its basis limit in a vacuum, with ωB97M-V's solvation energy added: Hartree–Fock in quadruple zeta, MP2's correlation extrapolated from triple and quadruple zeta (both by PySCF), and Psi4's DLPNO-CCSD(T) less its local MP2 in triple zeta, with its normal cut-offs, but for a tight one on pairs and looser ones on triples. The bases are jun-cc-pV(n+d)Z for H, B to F and Al to Cl, cc-pwCVnZ for the d block, and aug-cc-pwCVnZ less its highest diffuse shell for the heavier p block, with core potentials from Cu on. The d block's outer cores and the heavier p block's d shells are correlated, and other cores are frozen. On 14 small reactions of ours, the local approximation was 0.014 eV (0.6% of their mean size) from canonical CCSD(T) on average, and at most 0.04 eV (3%), and bound every complex a little too weakly.", "charges_and_bond_orders": "Charges, Wiberg's bond orders (both in intrinsic atomic orbitals) and frontier levels are ωB97M-V's in SMD. Atoms are numbered by their lines in that point's own structure, and angles are in degrees.", "free_energies": "A free energy adds to each method's energy the zero-point and thermal terms of a rigid rotor and harmonic oscillator, with Grimme's free-rotor entropy for soft modes, at 1 mol/L. Each state is the lowest arrangement that was found for it, with no symmetry number or entropy of conformers, so values are for one bond. Changes of conformer and of hydrogen bonds, the moves of protons away from an intermediate's centre or within the reactants' and products' complexes, and a metal's uptake of water are all taken to be fast.", "barriers_and_rates": "The barrier is the largest rise in free energy along the path, from the separate reactants, their complex, or any intermediate that is reached before that rise's top. B3LYP-D4, with estimated thermal terms, judges which minima off the path are so reached. But where such a minimum seemed deep enough to raise the barrier, and its way in lay within about 30 kJ/mol of that top, ωB97M-V at 25 °C settles it for all methods. Every method's barrier is along the path that is lowest by ωB97M-V, which needn't be its own lowest. Rates are Eyring's, with no tunnelling or recrossing. The continuum is that of pure water at 25 °C at every temperature, which is a rough stand-in for a hot or concentrated bath, and its own entropy is counted in the energy. Bringing molecules together costs a gas's entropy here, so a barrier from the separate reactants probably grows too fast with temperature, by roughly 15 kJ/mol in 100 K, and these rates give no reliable activation energy."}, "known_errors": "These calculations missed their check against measurements, in every method. On 31 measured rates of molecules in water, ωB97M-V's barriers are 13 kJ/mol (17%) off on average, which is over a hundredfold in rate. It orders 49 of 53 clearly different pairs of molecules' rates rightly, but its differences are about as far off as the measured ones are large. Against 19 etch rates of Si, Ge and their compounds, each taken as one site's barrier, it's 27 kJ/mol (30%) off, and orders only 16 of 21 clear pairs rightly, so it doesn't predict selectivities. Its 22 activation energies are 30 kJ/mol (51%) too low on average. No molecule tested an oxidation, fluoride's attack on Si, or any bond of Si or Ge but Si–O, and nothing tested HfO₂, ZrO₂, a low-k film or any III–V compound but AlN. For bonds of Ge, ωB97M-V rightly makes SiGe slower than Si in TMAH, but with a barrier 40 kJ/mol (46%) too high. That of Ge in H₂O₂ is 57 (83%) too high, which wrongly makes it slower than Si there, though it really etches far faster. Water's own path also runs in such a bath, so a barrier above water's doesn't mean that this etchant slows the step. In our own tests, three new searches in place of the one, with an earlier and less thorough way of following them up, moved 102 barriers by 4 kJ/mol (6%) on average, 13 of them by over 10, and by at most 26. Converging and vibrating the structures again in a triple-zeta basis on every atom moved 21 smaller cases' barriers by 1.2 kJ/mol (1.4%) on average, and by at most 4. The forces leave out the grid's response. Adding it, on a finer grid, moved 34 structures' free energies by 0.3 kJ/mol on average (0.4% of a typical barrier), and by at most 3.", "separate_reactants": {"about": "The zero of every level is the cluster alone at 1 mol/L, and the etchant together with its waters at 1 mol/L, each in the continuum.", "cluster": {"centre": "Ge2", "centre's_charge": 0.5, "centre's_neighbours": [{"atoms": "Ge2–Si4", "group": "SiH₃, which leaves", "length_ang": 2.402, "bond_order": 0.96, "charge": 0.42}, {"atoms": "Ge2–O1", "group": "OH", "length_ang": 1.845, "bond_order": 0.73, "charge": -0.89, "hydrogen_bonds_accepted": 0, "angle_from_the_leaving_atom": 108}, {"atoms": "Ge2–Si3", "group": "SiH₃", "length_ang": 2.402, "bond_order": 0.96, "charge": 0.42, "angle_from_the_leaving_atom": 115}, {"atoms": "Ge2–H6", "group": "H", "length_ang": 1.542, "bond_order": 0.95, "charge": -0.08, "angle_from_the_leaving_atom": 112}], "highest_filled_eV": -9.269, "lowest_empty_eV": 0.856}, "etchant_with_its_waters": {"molecules": "OH⁻ + 3 H₂O", "highest_filled_eV": -9.85}}, "mechanism": "associative: the centre takes a new group, and the bond breaks afterwards", "lowest_path_found": [{"point": "the reactants' complex", "molecules": "GeSi₂H₇O⁻ + 4 H₂O", "free_energy_at_25_C_kJ_per_mol": {"ωB97M-V": 12.3, "PBE0-D3(BJ)": 7.6, "r²SCAN-D4": 3.5, "LC-ωPBE-D3(BJ)": 12.9, "CCSD(T)": 8.8, "ωB97M-V in C-PCM": 8.7}, "energy_without_thermal_terms_by_ωB97M-V_kJ_per_mol": -49.2, "centre": "Ge2", "centre's_charge": 0.49, "centre's_neighbours": [{"atoms": "Ge2–Si4", "group": "SiH₃, which leaves", "length_ang": 2.405, "bond_order": 0.96, "charge": 0.38}, {"atoms": "Ge2–O1", "group": "O", "length_ang": 1.788, "bond_order": 0.86, "charge": -0.96, "hydrogen_bonds_accepted": 3, "angle_from_the_leaving_atom": 109}, {"atoms": "Ge2–Si3", "group": "SiH₃", "length_ang": 2.404, "bond_order": 0.96, "charge": 0.38, "angle_from_the_leaving_atom": 111}, {"atoms": "Ge2–H10", "group": "H", "length_ang": 1.557, "bond_order": 0.92, "charge": -0.11, "angle_from_the_leaving_atom": 109}], "imaginary_modes_counted_as_real_per_cm": ["13i"]}, {"point": "saddle 1", "what": "Between the two ends of its descents, Ge2–O5 forms and H18 moves from O5 to O6.", "unstable_mode_per_cm": "824i", "that_mode_mostly_changes": ["O6–H18", "O5–H18"], "free_energy_at_25_C_kJ_per_mol": {"ωB97M-V": 34.5, "PBE0-D3(BJ)": 38.8, "r²SCAN-D4": 30.2, "LC-ωPBE-D3(BJ)": 39.6, "CCSD(T)": 44.9, "ωB97M-V in C-PCM": 30.8}, "energy_without_thermal_terms_by_ωB97M-V_kJ_per_mol": -24.2, "centre": "Ge2", "centre's_charge": 0.48, "centre's_neighbours": [{"atoms": "Ge2–Si4", "group": "SiH₃, which leaves", "length_ang": 2.39, "bond_order": 0.97, "charge": 0.41}, {"atoms": "Ge2–O1", "group": "OH", "length_ang": 1.916, "bond_order": 0.59, "charge": -0.9, "hydrogen_bonds_accepted": 1, "angle_from_the_leaving_atom": 102}, {"atoms": "Ge2–Si3", "group": "SiH₃", "length_ang": 2.387, "bond_order": 0.97, "charge": 0.43, "angle_from_the_leaving_atom": 116}, {"atoms": "Ge2–O5", "group": "OH₂", "length_ang": 2.49, "bond_order": 0.18, "charge": -0.88, "hydrogen_bonds_accepted": 0, "angle_from_the_leaving_atom": 81}, {"atoms": "Ge2–H10", "group": "H", "length_ang": 1.534, "bond_order": 0.94, "charge": -0.09, "angle_from_the_leaving_atom": 118}], "other_changing_bonds": [{"atoms": "O5–H18", "length_ang": 1.191, "bond_order": 0.46}, {"atoms": "O6–H18", "length_ang": 1.238, "bond_order": 0.41}]}, {"point": "intermediate 1", "what": "an adduct", "molecules": "GeSi₂H₉O₂⁻ + 3 H₂O", "free_energy_at_25_C_kJ_per_mol": {"ωB97M-V": 30.8, "PBE0-D3(BJ)": 37.0, "r²SCAN-D4": 30.2, "LC-ωPBE-D3(BJ)": 38.9, "CCSD(T)": 41.7, "ωB97M-V in C-PCM": 24.7}, "energy_without_thermal_terms_by_ωB97M-V_kJ_per_mol": -40.8, "centre": "Ge2", "centre's_charge": 0.5, "centre's_neighbours": [{"atoms": "Ge2–Si4", "group": "SiH₃, which leaves", "length_ang": 2.39, "bond_order": 0.96, "charge": 0.41}, {"atoms": "Ge2–O1", "group": "OH", "length_ang": 2.049, "bond_order": 0.44, "charge": -0.93, "hydrogen_bonds_accepted": 1, "angle_from_the_leaving_atom": 96}, {"atoms": "Ge2–Si3", "group": "SiH₃", "length_ang": 2.394, "bond_order": 0.96, "charge": 0.39, "angle_from_the_leaving_atom": 119}, {"atoms": "Ge2–O5", "group": "OH", "length_ang": 2.097, "bond_order": 0.4, "charge": -0.93, "hydrogen_bonds_accepted": 1, "angle_from_the_leaving_atom": 90}, {"atoms": "Ge2–H10", "group": "H", "length_ang": 1.539, "bond_order": 0.93, "charge": -0.1, "angle_from_the_leaving_atom": 119}]}, {"point": "saddle 2", "what": "Between the two ends of its descents, Ge2–Si4 breaks.", "unstable_mode_per_cm": "32i", "that_mode_mostly_changes": ["Ge2–Si4"], "free_energy_at_25_C_kJ_per_mol": {"ωB97M-V": 78.3, "PBE0-D3(BJ)": 84.0, "r²SCAN-D4": 83.0, "LC-ωPBE-D3(BJ)": 95.8, "CCSD(T)": 87.3, "ωB97M-V in C-PCM": 70.0}, "energy_without_thermal_terms_by_ωB97M-V_kJ_per_mol": 17.1, "centre": "Ge2", "centre's_charge": 0.96, "centre's_neighbours": [{"atoms": "Ge2–Si4", "group": "SiH₃, which leaves", "length_ang": 3.52, "bond_order": 0.12, "charge": -0.29}, {"atoms": "Ge2–O1", "group": "OH", "length_ang": 1.829, "bond_order": 0.73, "charge": -0.86, "hydrogen_bonds_accepted": 1, "angle_from_the_leaving_atom": 171}, {"atoms": "Ge2–Si3", "group": "SiH₃", "length_ang": 2.389, "bond_order": 0.94, "charge": 0.39, "angle_from_the_leaving_atom": 73}, {"atoms": "Ge2–O5", "group": "OH", "length_ang": 1.84, "bond_order": 0.68, "charge": -0.86, "hydrogen_bonds_accepted": 1, "angle_from_the_leaving_atom": 71}, {"atoms": "Ge2–H10", "group": "H", "length_ang": 1.537, "bond_order": 0.91, "charge": -0.1, "angle_from_the_leaving_atom": 81}], "other_imaginary_modes_counted_as_real_per_cm": ["7i"]}, {"point": "intermediate 2", "what": "an intermediate with the bond broken and a new group on the centre", "molecules": "GeSiH₆O₂ + SiH₃⁻ + 3 H₂O", "free_energy_at_25_C_kJ_per_mol": {"ωB97M-V": 74.2, "PBE0-D3(BJ)": 77.9, "r²SCAN-D4": 75.8, "LC-ωPBE-D3(BJ)": 92.0, "CCSD(T)": 82.7, "ωB97M-V in C-PCM": 65.4}, "energy_without_thermal_terms_by_ωB97M-V_kJ_per_mol": 6.9, "centre": "Ge2", "centre's_charge": 0.99, "centre's_neighbours": [{"atoms": "Ge2–Si4", "group": "SiH₃, which leaves", "length_ang": 4.107, "bond_order": 0, "charge": -0.28}, {"atoms": "Ge2–O1", "group": "OH", "length_ang": 1.812, "bond_order": 0.76, "charge": -0.91, "hydrogen_bonds_accepted": 0, "angle_from_the_leaving_atom": 100}, {"atoms": "Ge2–Si3", "group": "SiH₃", "length_ang": 2.398, "bond_order": 0.94, "charge": 0.39, "angle_from_the_leaving_atom": 66}, {"atoms": "Ge2–O5", "group": "OH", "length_ang": 1.822, "bond_order": 0.74, "charge": -0.86, "hydrogen_bonds_accepted": 1, "angle_from_the_leaving_atom": 52}, {"atoms": "Ge2–H10", "group": "H", "length_ang": 1.536, "bond_order": 0.93, "charge": -0.1, "angle_from_the_leaving_atom": 152}]}, {"point": "saddle 3", "what": "Between the two ends of its descents, H21 moves from O7 to Si4.", "unstable_mode_per_cm": "1167i", "that_mode_mostly_changes": ["O7–H21", "Si4–H21"], "free_energy_at_25_C_kJ_per_mol": {"ωB97M-V": 84.8, "PBE0-D3(BJ)": 83.5, "r²SCAN-D4": 71.8, "LC-ωPBE-D3(BJ)": 96.6, "CCSD(T)": 90.3, "ωB97M-V in C-PCM": 78.3}, "energy_without_thermal_terms_by_ωB97M-V_kJ_per_mol": 37.2, "centre": "Ge2", "centre's_charge": 0.98, "centre's_neighbours": [{"atoms": "Ge2–Si4", "group": "SiH₃, which leaves", "length_ang": 4.149, "bond_order": 0, "charge": -0.0}, {"atoms": "Ge2–O1", "group": "OH", "length_ang": 1.823, "bond_order": 0.74, "charge": -0.92, "hydrogen_bonds_accepted": 0, "angle_from_the_leaving_atom": 101}, {"atoms": "Ge2–Si3", "group": "SiH₃", "length_ang": 2.397, "bond_order": 0.94, "charge": 0.38, "angle_from_the_leaving_atom": 144}, {"atoms": "Ge2–O7", "group": "OH", "length_ang": 1.794, "bond_order": 0.81, "charge": -0.89, "hydrogen_bonds_accepted": 2, "angle_from_the_leaving_atom": 43}, {"atoms": "Ge2–H10", "group": "H", "length_ang": 1.542, "bond_order": 0.91, "charge": -0.11, "angle_from_the_leaving_atom": 71}], "other_changing_bonds": [{"atoms": "Si4–H21", "length_ang": 1.838, "bond_order": 0.55}, {"atoms": "O7–H21", "length_ang": 1.237, "bond_order": 0.39}], "other_imaginary_modes_counted_as_real_per_cm": ["28i"]}, {"point": "the products' complex", "molecules": "GeSiH₅O₂⁻ + SiH₄ + 3 H₂O", "free_energy_at_25_C_kJ_per_mol": {"ωB97M-V": -7.3, "PBE0-D3(BJ)": 8.4, "r²SCAN-D4": -5.0, "LC-ωPBE-D3(BJ)": 0.1, "CCSD(T)": -3.9, "ωB97M-V in C-PCM": -5.5}, "energy_without_thermal_terms_by_ωB97M-V_kJ_per_mol": -56.6, "centre": "Ge2", "centre's_charge": 1.0, "centre's_neighbours": [{"atoms": "Ge2–Si4", "group": "SiH₄, which leaves", "length_ang": 4.274, "bond_order": 0, "charge": 0.56}, {"atoms": "Ge2–O1", "group": "OH", "length_ang": 1.845, "bond_order": 0.7, "charge": -0.91, "hydrogen_bonds_accepted": 0}, {"atoms": "Ge2–Si3", "group": "SiH₃", "length_ang": 2.407, "bond_order": 0.92, "charge": 0.36}, {"atoms": "Ge2–O7", "group": "O", "length_ang": 1.758, "bond_order": 0.91, "charge": -0.97, "hydrogen_bonds_accepted": 3}, {"atoms": "Ge2–H10", "group": "H", "length_ang": 1.547, "bond_order": 0.89, "charge": -0.13}]}], "barrier": {"at_25_C_kJ_per_mol": {"ωB97M-V": 84.8, "PBE0-D3(BJ)": 84.0, "r²SCAN-D4": 83.0, "LC-ωPBE-D3(BJ)": 96.6, "CCSD(T)": 90.3, "ωB97M-V in C-PCM": 78.3}, "range_over_the_methods_kJ_per_mol": 18.3, "that_range_as_percent_of_ωB97M-V's_barrier": 22, "by_ωB97M-V_it_runs": "from the separate reactants to saddle 3", "its_parts_by_ωB97M-V_kJ_per_mol": {"energy_in_a_vacuum": -24.6, "the_continuum": 61.8, "zero_point_energy": -3.4, "thermal_enthalpy": 0.2, "minus_T_times_entropy": 50.8}, "the_same_rise_by_the_structures'_B3LYP-D4_kJ_per_mol": 90.9}, "rates": [{"celsius": 25, "barrier_by_ωB97M-V_kJ_per_mol": 84.8, "log10_of_the_rate_per_second_with_1_mol_per_L_of_etchant": {"ωB97M-V": -2.1, "PBE0-D3(BJ)": -1.9, "r²SCAN-D4": -1.8, "LC-ωPBE-D3(BJ)": -4.1, "CCSD(T)": -3.0, "ωB97M-V in C-PCM": -0.9}, "log10_of_the_dilute_rate_constant_from_the_separate_reactants_by_ωB97M-V_L_per_mol_s": -2.1}, {"celsius": 80, "barrier_by_ωB97M-V_kJ_per_mol": 94.5, "log10_of_the_rate_per_second_with_1_mol_per_L_of_etchant": {"ωB97M-V": -1.1, "PBE0-D3(BJ)": -1.0, "r²SCAN-D4": -0.8, "LC-ωPBE-D3(BJ)": -2.9, "CCSD(T)": -1.9, "ωB97M-V in C-PCM": -0.1}}], "net_reaction": {"about": "That bond's reaction with the neutral reagent, between separate molecules in the continuum with no explicit water, each at 1 mol/L but for water, which is pure. Against eight measured equilibria, ωB97M-V's net reactions are 28 kJ/mol (109%) too favourable for the four in which HF replaces a borate's OH, and 6 (47%) off on average for the rest.", "smiles": "O + [OH][GeH]([SiH3])[SiH3] >> [OH][GeH]([OH])[SiH3] + [SiH4]", "free_energy_at_25_C_kJ_per_mol": {"ωB97M-V": -33.1, "PBE0-D3(BJ)": -16.0, "r²SCAN-D4": -27.5, "LC-ωPBE-D3(BJ)": -24.0, "CCSD(T)": -26.7, "ωB97M-V in C-PCM": -34.2}, "energy_without_thermal_terms_by_ωB97M-V_kJ_per_mol": -15.3}, "other_saddles_or_held_points": {"about": "These are the structures' own B3LYP-D4 energies, with no thermal terms, above the reactants' complex. None is on the paths above.", "list": [{"between": ["the reactants' complex", "intermediate 2"], "is_a_saddle": true, "energy_kJ_per_mol": 97.8, "changing_bonds_ang": ["Ge–Si 3.30"]}]}, "starts_in_the_search": 8731, "series": ["Ge(SiH₃)–SiH₃, with H or OH on the centre, in which what changes is the number of OH groups on the centre", "GeH(SiH₃)(OH)–SiH₃ with each etchant"], "structures_ang": {"the separate cluster": ["O -0.062 -1.923 1.148", "Ge 0.509 -0.267 0.570", "Si -1.205 1.333 1.089", "Si 1.058 -0.444 -1.761", "H -0.868 -2.200 0.685", "H 1.766 -0.060 1.440", "H -2.443 0.994 0.341", "H -0.759 2.695 0.695", "H -1.500 1.316 2.546", "H -0.163 -0.792 -2.533", "H 1.589 0.853 -2.253", "H 2.079 -1.503 -1.968"], "the reactants' complex": ["O 1.047 -0.245 0.265", "Ge 0.354 1.353 -0.137", "Si 0.288 1.579 -2.529", "Si -1.850 1.516 0.812", "O -0.546 -2.109 -0.643", "O -1.556 -2.307 1.969", "O 0.733 -0.898 2.759", "O 3.134 -0.934 -1.150", "H 0.081 -1.375 -0.322", "H 1.250 2.475 0.466", "H -0.401 2.834 -2.938", "H -0.456 0.432 -3.118", "H 1.655 1.589 -3.117", "H -1.821 1.304 2.285", "H -2.441 2.858 0.550", "H -2.750 0.494 0.215", "H -1.124 -1.675 -1.288", "H -1.326 -2.299 1.012", "H -0.805 -1.815 2.372", "H 0.555 -0.079 3.245", "H 0.885 -0.605 1.794", "H 2.325 -0.659 -0.606", "H 2.770 -1.433 -1.895"], "saddle 1": ["O -1.011 1.044 -2.107", "Ge -0.421 -0.323 -0.901", "Si -0.762 -2.376 -2.071", "Si 1.852 0.292 -0.497", "O 0.098 -1.924 0.934", "O 0.096 -0.418 2.838", "O -0.564 2.059 2.214", "O -0.719 3.203 -0.359", "H -0.450 1.093 -2.895", "H -1.471 0.013 0.165", "H 0.467 -3.210 -2.006", "H -1.885 -3.146 -1.474", "H -1.079 -2.139 -3.507", "H 2.048 0.866 0.858", "H 2.310 1.297 -1.496", "H 2.721 -0.908 -0.627", "H 0.952 -2.377 0.889", "H 0.112 -1.210 1.887", "H -0.516 -0.779 3.495", "H -0.315 1.106 2.448", "H 0.036 2.609 2.738", "H -0.840 2.491 -1.030", "H -0.659 2.736 0.504"], "intermediate 1": ["O 2.135 0.305 0.773", "Ge 0.670 -0.134 -0.591", "Si -0.669 1.771 -0.035", "Si 2.095 -0.036 -2.507", "O -0.888 -0.858 -1.792", "O -1.628 -1.319 2.600", "O -2.695 -1.498 -0.003", "O 0.727 0.171 2.997", "H 2.513 1.184 0.621", "H 0.518 -1.468 0.160", "H 0.115 2.837 0.648", "H -1.806 1.407 0.851", "H -1.247 2.359 -1.277", "H 3.357 0.714 -2.256", "H 2.467 -1.408 -2.951", "H 1.392 0.624 -3.641", "H -1.186 -0.204 -2.442", "H -0.811 -0.774 2.632", "H -1.920 -1.334 1.661", "H -2.033 -1.261 -0.731", "H -2.926 -2.424 -0.163", "H 0.516 1.075 3.270", "H 1.304 0.271 2.175"], "saddle 2": ["O 2.035 0.711 -0.390", "Ge 0.925 -0.658 0.099", "Si -0.343 -1.427 -1.774", "Si -1.486 -2.898 1.349", "O -0.140 0.238 1.303", "O -1.336 2.324 0.043", "O 2.502 2.412 1.717", "O 0.520 2.395 -1.960", "H 1.576 1.313 -1.025", "H 1.868 -1.611 0.850", "H -0.443 -2.906 -1.759", "H -1.691 -0.813 -1.729", "H 0.327 -1.011 -3.039", "H -0.570 -4.109 1.187", "H -2.072 -3.289 2.705", "H -2.637 -3.415 0.489", "H -0.796 -0.455 1.559", "H -1.284 3.104 0.615", "H -0.932 1.586 0.570", "H 2.344 1.791 0.964", "H 1.710 2.321 2.267", "H -0.213 2.421 -1.294", "H 0.137 1.975 -2.745"], "intermediate 2": ["O -2.268 0.054 -0.355", "Ge -1.387 -1.522 -0.517", "Si -0.298 -1.664 -2.648", "Si 2.484 -0.151 -0.528", "O -0.168 -1.591 0.836", "O -0.792 -0.087 3.001", "O -0.290 2.465 2.177", "O -0.454 2.127 -0.545", "H -1.645 0.813 -0.481", "H -2.447 -2.573 -0.152", "H -1.326 -1.995 -3.672", "H 0.318 -0.360 -2.991", "H 0.728 -2.734 -2.632", "H 2.132 1.205 -1.153", "H 3.253 -0.690 -1.730", "H 3.689 0.340 0.270", "H 0.703 -1.202 0.498", "H -0.558 -0.667 2.228", "H -0.214 -0.380 3.722", "H -1.010 3.019 2.514", "H -0.481 1.554 2.521", "H 0.405 1.735 -0.790", "H -0.374 2.301 0.426"], "saddle 3": ["O -0.954 -1.312 1.871", "Ge -0.100 0.239 1.436", "Si 2.263 -0.009 1.749", "Si -3.011 2.098 -0.862", "O 0.112 -1.599 -1.775", "O 0.326 -3.287 0.360", "O -0.401 0.571 -0.301", "O 1.662 1.726 -1.610", "H -0.528 -2.072 1.410", "H -0.838 1.286 2.296", "H 2.801 -0.902 0.691", "H 2.933 1.313 1.660", "H 2.549 -0.608 3.079", "H -4.303 1.443 -0.424", "H -3.159 3.464 -0.228", "H -3.332 2.421 -2.306", "H -0.086 -0.764 -1.259", "H 0.943 -1.415 -2.239", "H 1.256 -3.346 0.626", "H 0.328 -2.724 -0.456", "H -1.455 1.179 -0.525", "H 0.900 1.307 -1.127", "H 2.093 0.990 -2.068"], "the products' complex": ["O 1.492 -2.376 1.827", "Ge 0.854 -0.756 1.218", "Si -1.243 -0.350 2.327", "Si -0.539 3.065 -0.095", "O 1.751 1.025 -2.019", "O 1.480 -3.025 -1.763", "O 0.663 -0.844 -0.528", "O -1.831 -0.944 -1.330", "H 0.841 -3.083 1.700", "H 2.023 0.175 1.621", "H -1.952 0.809 1.726", "H -2.108 -1.552 2.205", "H -1.023 -0.070 3.771", "H 0.421 2.392 0.809", "H -1.522 3.827 0.717", "H 0.188 4.004 -0.985", "H 1.037 1.320 -2.602", "H 1.327 0.321 -1.432", "H 1.174 -2.193 -1.285", "H 1.247 -2.876 -2.691", "H -1.258 2.060 -0.912", "H -0.871 -0.895 -1.014", "H -2.152 -0.033 -1.263"]}, "run_times": ["search by a learned potential (OrbMol-v2) plus a model of solvation, 3 runs (11 to 23 atoms): 15 to 1,320 s each on 16 vCPUs (AMD EPYC).", "convergence of saddles, with the descents to their ends, by B3LYP-D4 in C-PCM water, in PySCF, 4 runs (23 atoms): 639 to 988 s each on 8 vCPUs (AMD EPYC).", "relaxation of the lowest candidates by B3LYP-D4 in C-PCM water, in PySCF, 5 runs (23 atoms): 36 to 524 s each on 8 vCPUs (AMD EPYC).", "vibrations by B3LYP-D4 in C-PCM water, in PySCF, 7 runs (23 atoms): 509 to 702 s each on 16 vCPUs (AMD EPYC).", "relaxation of the lowest candidates by B3LYP-D4 in C-PCM water, in PySCF, 5 runs (3 to 12 atoms): 15 to 108 s each on 4 vCPUs (AMD EPYC).", "vibrations by B3LYP-D4 in C-PCM water, in PySCF, 5 runs (3 to 12 atoms): 7 to 249 s each on 4 vCPUs (AMD EPYC, Intel Xeon).", "search by a learned potential (OrbMol-v2) plus a model of solvation, 3 runs (3 to 10 atoms): 10 to 291 s each on 4 vCPUs (AMD EPYC).", "def2-TZVPD single points in PySCF, in four functionals in SMD water, and in ωB97M-V also in C-PCM and a vacuum, 12 runs (3 to 23 atoms): 18 to 711 s each on 4 vCPUs (AMD EPYC, Intel Xeon)."]}